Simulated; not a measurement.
{"step": "Ga• + H₂O → Ga–OH + H", "site": "a dangling bond on Ga, backed by three N", "place": "0.7 Å into the GaN from interface 1, the Ga face, (0001), of GaN under SiO₂", "stack": "SiO₂ on the polar faces of GaN", "series": ["a molecule that passivates one dangling bond and frees an H atom (at H155, a dangling bond on Ga, backed by three N) in a stack of SiO₂ on the polar faces of GaN, by the molecule", "the step X• + H₂O → X–OH + H (X is the site's own atom), at the dangling bonds in a stack of SiO₂ on the polar faces of GaN"], "model": "The clean cell has 266 atoms and is 11.5 × 11.5 Å in the plane. It repeats 12 Å of GaN and 13 Å of amorphous SiO₂, with no vacuum. In the plane the GaN has r²SCAN's lattice constant (a = 3.184 Å). The film is one small, fully bonded network of about 2.3 g/cm³, which stands in for the glass. Interface 1 has 12 Ga–O bonds to the film. Interface 2 has seven N–Si and four N–Ga bonds to the film, with four Ga atoms in the film beside it. Both faces' bonding was chosen by counting electrons, to fill every bond and to offset the crystal's polarisation. The cell has one threefold Ga atom and three threefold O atoms. The cell is one of 48 networks that were annealed by switching bonds under a model of springs, with six H atoms on chosen sorts of site. The learned potential PET-MAD relaxed the lowest, and r²SCAN chose among eight for a low energy, a clean gap, a small field in the channel and a usual density. The cell was aged until 47 anneals and pushes with PET-MAD proposed nothing that r²SCAN put 0.01 eV lower. r²SCAN then relaxed its atoms and its period. A real interface has many local structures, and this is only one.", "method": "Plane-wave PAW DFT in our DFT code, with waves that fade out about a cutoff of 510 eV and end at 561, the one k-point (¼, ¼, ¼) and 0.01 eV of Gaussian smearing. A model of springs sketched routes for this step, with its possible partners and the sides from which they meet. PET-MAD and another learned potential followed those, and proposed 3 routes. The meta-GGA r²SCAN took a single point at each one's top, and relaxed the ends of the lowest 2, with all atoms free in a fixed lattice. It ran a climbing-image nudged elastic band of five inner images on 1 of them. That path dipped under an end, so it was run again from the dip. The screened hybrid HSE06 then relaxed that route's ends and band again. The values in the double range-separated hybrid HISS and the long-range corrected hybrid LC-ωPBE are single points on HSE06's structures. The values in r²SCAN+rVV10 and the GGA RPBE are single points on r²SCAN's structures. The periodic images of each stage's fitted dipole are removed by this study's own model of layered dielectrics. Every functional's start, top and end were solved with a search for lower electronic states. This is one step at one site of one model, and another mechanism can be lower. The energies have no vibrations, tunnelling or temperature.", "known_errors": "Against 10 measured activation energies of H₂'s reaction with dangling bonds and of the H's loss, with zero-point terms, HSE06 was 0.35 eV off on average (16% of their size). That missed our marks, but beat predicting no change between like cases. The others' mean misses were: HISS 0.36 eV (17%), r²SCAN 0.39 eV (18%). At the Si and Ge of a channel, its barriers counted from H₂ in the gas were on average 0.33 eV too low (21%), and its energies to free an H atom 0.48 eV too high (18%). Some of the measured barriers count from H₂ dissolved in the oxide, which could move that first error by 0.1 eV (6%) either way. Those are all in Si, SiGe, SiC or SiO₂, and no other material's, passivant's or step's energy was checked. In 162 cases drawn at random, a wider search from another seed found a top over 0.1 eV lower in r²SCAN for 11, by up to 1.05 eV (65% of its barrier). In 124 cases, VASP's r²SCAN barrier on the same structures differed by 0.01 eV on average (0.9%). A site alone was relaxed once from the clean stack's structure, with no search for lower forms. ", "notes": ["In HSE06 the H that is given off ends bonded to O241, and not as a free atom.", "In HSE06 the path passes a well of at least 0.29 eV, so it is more than one step, and only one of its tops was climbed.", "In r²SCAN the H that is given off ends bonded to Ga149, and not as a free atom.", "In r²SCAN the end lies under 0.03 eV below the top, and so is hardly a minimum.", "In r²SCAN the path passes a well of at least 0.25 eV, which may come from a detour of the band, and only one of its tops was climbed.", "The two paths differ in whether Ga136–O153, O241–H269, Ga149–O267 and Ga149–H269 change, so some of the functionals' spread may come from that.", "HSE06's end relaxed to another structure than r²SCAN's, with an atom over 0.7 Å away, so their reaction energies and the barriers from there can't be compared.", "In HSE06, HISS and LC-ωPBE the end has spin or a change of bonds elsewhere in the stack. Its energy then depends on this thin cell, so no barrier or reaction energy uses it."], "conventions": "The reaction energy is the end's less the start's. Each is this route's own local minimum, with the reactants or the products side by side, and their lowest form can lie well under it. Atoms keep their numbers in the clean stack, but for added ones and the site's own H, which follow those, and z runs across the layers. Each near atom is given in one periodic image, so a bond may cross the cell's edge. An IAO charge is an atom's charge in our DFT code's intrinsic atomic orbitals.", "bonds_in_HSE06": {"broken": ["Ga136–O153", "O267–H269"], "formed": ["O241–H269"]}, "reverse_barrier_eV": {"r²SCAN": 0.03, "r²SCAN+rVV10": 0.03, "RPBE": 0.0}, "agreement_of_the_functionals": "The hybrids' path and the others' join different structures, so their values can't be compared.", "paths": {"HSE06": {"distance_along_it_angstrom": [0.0, 1.2, 2.66, 4.31, 5.9, 7.73, 9.95], "uncorrected_energy_eV": [0.0, 0.33, 0.04, 0.64, 1.9, 0.97, 0.67], "lengths_angstrom": {"Ga136–O153": [2.13, 2.19, 2.18, 2.11, 2.11, 2.13, 2.92], "Ga141–O267": [1.91, 1.94, 1.91, 2.02, 1.9, 1.88, 1.79], "O241–H269": [5.49, 5.05, 5.46, 4.36, 2.92, 0.99, 0.97], "O267–H269": [1.04, 0.97, 0.98, 1.0, 2.18, 3.79, 5.22]}}, "r²SCAN": {"distance_along_it_angstrom": [0.0, 1.12, 2.54, 3.63, 4.72, 5.88, 6.52], "uncorrected_energy_eV": [0.0, 0.3, 0.05, 0.29, 1.3, 1.69, 1.66], "lengths_angstrom": {"Ga149–O267": [3.22, 3.26, 3.25, 3.04, 2.75, 2.42, 2.13], "Ga149–H269": [2.93, 2.62, 3.0, 2.46, 1.77, 1.7, 1.72], "O267–H269": [1.05, 0.98, 0.98, 0.98, 1.37, 2.33, 2.59]}}}, "hydrogen's_vibrations_in_r²SCAN": {"moving_atoms_with_all_others_held": ["H269"], "harmonic_modes_per_cm": {"start": [1075, 1446, 2213], "top": [326, 458, 1097], "end": [376, 524, 1045]}, "note": "The top's unstable mode needs atoms that are held here, so it isn't among these, and the top's zero-point term keeps a mode too many.", "zero_point_energy_to_add_eV": {"barrier": {"H": -0.177, "D": -0.125}, "reverse_barrier": {"H": -0.004, "D": -0.003}, "reaction_energy": {"H": -0.173, "D": -0.122}}}, "electrons_in_HSE06": {"gap of GaN, eV": 3.21, "start": {"iao_charges": {"O267": -0.66, "H268": 0.39, "H269": 0.39, "Ga141": 0.94}, "hirshfeld_spins": {"Ga149": 0.52, "N135": 0.08}, "localised orbitals over the valence edge of GaN": [{"eV": 2.35, "spin": "up", "filling": 1.0, "largest_shares": {"Ga149": 0.49, "N135": 0.09, "N133": 0.09}}]}, "top": {"iao_charges": {"O267": -0.69, "H268": 0.39, "H269": 0.13, "Ga141": 0.95}, "hirshfeld_spins": {"H269": 0.39, "O267": 0.19, "Ga149": 0.14, "N133": 0.09}, "localised orbitals over the valence edge of GaN": [{"eV": 1.92, "spin": "down", "filling": 0.0, "largest_shares": {"H269": 0.43, "O267": 0.16, "N133": 0.09, "Ga149": 0.09}}]}, "end": {"iao_charges": {"O267": -0.8, "H268": 0.38, "H269": 0.42, "Ga141": 0.93}, "hirshfeld_spins": {"Ga149": 0.51, "N133": 0.08}}}, "ends_in_HSE06": {"start": [{"atom": "O267", "bonds_angstrom": {"H268": 0.981, "H269": 1.036, "Ga141": 1.906}, "bond_angles_degrees": [102.5, 107.2, 123.8]}, {"atom": "H268", "bonds_angstrom": {"O267": 0.981}}, {"atom": "H269", "bonds_angstrom": {"O267": 1.036}}, {"atom": "Ga141", "bonds_angstrom": {"O267": 1.906, "N125": 1.912, "N123": 1.916, "N126": 1.937}, "bond_angles_degrees": [94.7, 109.4, 110.6, 111.7, 113.6, 116.4]}], "end": [{"atom": "O267", "bonds_angstrom": {"H268": 0.966, "Ga141": 1.786}, "bond_angles_degrees": [109.7]}, {"atom": "H268", "bonds_angstrom": {"O267": 0.966}}, {"atom": "H269", "bonds_angstrom": {"O241": 0.967}}, {"atom": "Ga141", "bonds_angstrom": {"O267": 1.786, "N125": 1.945, "N123": 1.946, "N126": 1.967}, "bond_angles_degrees": [103.5, 106.4, 109.6, 109.9, 111.1, 116.4]}]}, "near_atoms_in_HSE06_angstrom": {"start": {"H269": [1.92, -1.7, 0.04], "Ga149": [0.17, -0.05, -1.63], "O260": [-0.32, -1.22, 1.77], "H268": [3.35, -1.5, 0.67], "O267": [2.75, -1.09, 0.01], "Si201": [-0.38, -2.58, 0.86], "O152": [0.92, -2.67, -0.09], "O241": [-2.78, 1.13, 0.19], "N123": [1.48, -1.33, -2.49], "Ga147": [-2.84, 0.78, -1.59], "Si182": [-1.42, -1.07, 2.95], "O254": [-1.77, 0.51, 3.16], "Ga141": [3.21, -0.85, -1.83], "O243": [-1.54, 3.26, 1.23], "Ga148": [0.99, -3.1, -1.89], "O154": [2.97, 1.9, 0.16], "Si204": [-3.0, 2.56, 0.92], "O153": [0.48, 3.93, -0.34], "Si178": [3.84, 1.59, 1.46], "N126": [3.72, 0.93, -2.37], "O219": [4.69, 0.2, 1.4], "Ga108": [1.48, -1.32, -4.39], "O259": [4.22, -2.32, 1.84], "N125": [4.59, -2.08, -2.34], "O229": [-5.23, -1.56, 0.32], "Ga136": [1.38, 5.18, -1.82], "H156": [4.04, -3.94, -0.17], "Si197": [5.45, -1.2, 1.67], "Ga111": [3.7, 0.95, -4.34], "Ga138": [4.07, -3.88, -1.7], "Si198": [3.88, -3.81, 2.45], "Ga110": [4.59, -2.09, -4.29]}, "top, those over 0.1 Å from the start": {"H269": [0.0, 0.0, 0.0], "Ga149": [0.31, -0.1, -1.74], "H268": [1.85, -1.13, 0.15], "O267": [2.14, -0.29, -0.27], "N123": [1.47, -1.38, -2.57], "O154": [3.13, 2.21, 0.12], "O219": [4.55, 0.14, 1.23], "Si197": [5.32, -1.24, 1.61]}, "end, those over 0.1 Å from the start": {"H269": [-2.05, 0.56, 0.77], "H268": [2.36, -1.47, 0.23], "O267": [2.94, -0.74, -0.03], "Si201": [-0.28, -2.58, 0.84], "O152": [1.03, -2.68, -0.09], "O241": [-2.66, 1.12, 0.27], "Ga147": [-2.81, 0.78, -1.73], "O243": [-1.8, 3.37, 1.49], "O154": [3.06, 2.0, 0.08], "Si204": [-3.13, 2.6, 1.04], "O153": [0.19, 3.54, -0.17], "O219": [4.77, 0.29, 1.54], "Ga136": [1.53, 5.31, -2.07], "Ga138": [4.15, -3.82, -1.73]}}, "run_times": ["r²SCAN relaxation in our DFT code (266 atoms): 59 s on 16 vCPUs (AMD EPYC).", "r²SCAN single point with a search for lower states in our DFT code, 5 runs (265 to 268 atoms): 203 to 504 s each on 16 vCPUs (AMD EPYC, AMD EPYC 9755, Intel Xeon, Intel Xeon 6975P-C).", "sketches of the reaction's routes from a model of springs: 4 s on 2 vCPUs (AMD EPYC).", "searches for saddles and their ends with a learned potential, and not DFT (268 atoms): 162 s on one shared H100.", "r²SCAN single point in our DFT code, 3 runs (268 atoms): 95 to 204 s each on 16 vCPUs (AMD EPYC, Intel Xeon).", "r²SCAN relaxation of a reaction's end in our DFT code, 8 runs (265 to 268 atoms): 202 to 967 s each on 16 vCPUs (AMD EPYC, Intel Xeon).", "search of the reaction's routes with the learned potential PET-MAD (268 atoms): 908 s on 16 vCPUs (AMD EPYC).", "r²SCAN elastic band in our DFT code, 2 runs (268 atoms): 3,233 to 4,036 s each on 32 vCPUs (AMD EPYC 9755, Intel Xeon).", "HSE06 relaxation in our DFT code (266 atoms): 371 s on 16 vCPUs (AMD EPYC).", "HSE06 single point with a search for lower states in our DFT code, 2 runs (265 to 266 atoms): 35 to 41 s each on one H200.", "HSE06 relaxation of a reaction's end in our DFT code, 2 runs (268 atoms): 25 to 78 s each on one H100.", "HSE06 elastic band in our DFT code (268 atoms): 365 s on one H100.", "HSE06 single point with a search for lower states in our DFT code, 2 runs (268 atoms): 1,019 to 1,886 s each on 32 vCPUs (AMD EPYC, AMD EPYC 9755).", "HSE06 single point with a search for lower states in our DFT code (268 atoms): 57 s on one H100.", "HSE06 relaxation of a reaction's end in our DFT code (265 atoms): 21 s on one H200.", "HISS single point with a search for lower states in our DFT code, 2 runs (268 atoms): 858 to 1,650 s each on 32 vCPUs (AMD EPYC, AMD EPYC 9755).", "HISS single point with a search for lower states in our DFT code, 2 runs (265 to 266 atoms): 59 to 93 s each on one H200.", "HISS single point with a search for lower states in our DFT code (268 atoms): 73 s on one H100.", "RPBE single point with a search for lower states in our DFT code, 5 runs (265 to 268 atoms): 166 to 427 s each on 16 vCPUs (AMD EPYC, AMD EPYC 9755, Intel Xeon, Intel Xeon 6975P-C).", "r²SCAN+rVV10 single point with a search for lower states in our DFT code, 5 runs (265 to 268 atoms): 204 to 460 s each on 16 vCPUs (AMD EPYC, Intel Xeon, Intel Xeon 6975P-C).", "LC-ωPBE single point with a search for lower states in our DFT code, 3 runs (268 atoms): 2,405 to 3,911 s each on 32 vCPUs (AMD EPYC, AMD EPYC 9755).", "LC-ωPBE single point with a search for lower states in our DFT code, 2 runs (265 to 266 atoms): 81 to 87 s each on one H200.", "r²SCAN displacements of hydrogen in our DFT code, 3 runs (268 atoms): 581 to 1,074 s each on 16 vCPUs (Intel Xeon, Intel Xeon 6975P-C)."]}